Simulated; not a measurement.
{"material": "amorphous SiO₂/largely crystalline HfO₂ with an oxide layer of Sm", "family": "dipole layers between amorphous silica and largely crystalline hafnia", "design": {"dopant": "Sm", "codopant": null, "share": 50}, "added_cations_1e14_per_cm2": {"Sm": 7.26}, "method": "Learned potentials made this structure. NEP89 quenched the two films, and PET-MAD relaxed them, and then, with every mass set to 25 u, melted the middle of the stack at 5000 K, held it at 3200 K for 4.5 ps, cooled it to 1400 K in 9 ps and then to 100 K, and relaxed it. r²SCAN in our DFT code at 500 eV (PAW, Γ point, dipole correction) then relaxed it for up to 12 steps, towards 0.12 eV/Å. Atoms tagged 0 stayed where the potentials put them, and those tagged 2 moved as one body. The undoped stacks' and crystalline oxides' values were calculated beforehand in our DFT code, with the same PAW files. A threshold shift is the vacuum step of a blank, which is the same stack with a layer of HfO₂, less this stack's. The learned potential is poor for open 4f shells, so it melted Y in place of Sm, and only the DFT relaxation tells the two apart. There Sm is trivalent, with its 4f electrons held in the core, so their levels are left out of the gap.", "check_against_measurements": "This method missed its check: for six elements, differences between mean shifts were 0.32 V off, where 0.25 was allowed and predicting no change gives 0.44. That supports a large change's direction, and not its size. The other quantities are unchecked. No measured shift was compared for Sm.", "limits": "There is no silicon channel, gate metal or fixed charge, and the layer was put at the interface by hand. The potentials have no explicit long-range electrostatics. PET-MAD's energies favour large dipoles more than r²SCAN's do, so it probably exaggerates differences between layers. The slab's free faces can set its gap. The melt's height is fixed by an assumed volume for each oxide, which the added thickness mostly repeats.", "note": "This is one small glass. Its step scatters from glass to glass by 0.6 to 1.2 V, depending on the layer, so only the mean of many is a prediction. A state's shares are as our DFT code divides it among the atoms, and another division would give other shares.", "caution": "Some of these results are doubtful; see the notes after them.", "zero_of_the_shifts": "The blank only adds HfO₂ to HfO₂, which should shift nothing, yet its vacuum step lies 0.26 ± 0.05 V from that of the stack with no layer, for an unknown cause. So the zero of these shifts is unsure by about that much, and those from the blank were mostly more negative than the measured ones.", "threshold_shift_of_all_cells_V": {"mean": -0.612, "standard_error": 0.08, "cells": 127, "mean_from_the_stack_with_no_layer": -0.344}, "r2SCAN": {"vacuum_step_hafnia_less_silica_eV": -1.798, "slab_gap_eV": 4.181, "highest_filled_state_shares": {"Si": 0.03, "O": 0.96, "Hf": 0.0, "Sm": 0.01}, "lowest_empty_state_shares": {"Si": 0.0, "O": 0.4, "Hf": 0.6, "Sm": 0.0}, "threshold_shift_V": 1.177, "largest_force_left_eV_per_angstrom": 0.075, "dopants": {"Sm": {"effective_coordination_number": 5.51, "oxygen_bond_angstrom": 2.341, "share_of_its_oxygens_on_Si": 0.7, "share_of_its_oxygens_on_Hf": 0.37}}, "Si_O_Si_bridges": 37, "oxygens_on_one_Si": 22, "O_O_bonds": 0}, "structure_from_the_learned_potentials": {"cell_angstrom": [10.5, 10.5, 30.0], "elements": "Si O O Si Si O O O O Si O O O Si O Si O Si O O O O Si O Si Si Si Si O O Si O O O Si Si Si Si O O O O Si O O O Si O O O O O O O O Si O O O O O O O O O Si O Si O Si O Si O O O Hf O O Hf O Hf Hf Hf O O Hf Hf O Hf O O O Hf O Hf O O O O O Hf Hf O O Hf O Hf O O O O O O Hf Hf O O Hf O O O O O Hf O Hf O O O Hf O Hf O O O Hf Hf O O Hf O O O O Sm Sm O Sm O O Sm O O Sm O Sm O O O O Sm O O Sm", "tags": "01111010111010101101110001110011001101001000010100111111110111100010000121221121212121122221121111212221221111211112212212112222221221121211212111111111111111111111", "positions_angstrom": [[6.169, 8.598, 8.779], [9.303, 7.835, 13.292], [10.328, 3.16, 10.03], [10.343, 8.414, 12.165], [9.31, 2.308, 14.405], [3.147, 6.063, 7.02], [6.852, 6.457, 15.055], [7.966, 6.501, 6.276], [5.45, 8.132, 10.176], [7.244, 5.242, 11.198], [8.666, 1.271, 13.396], [3.481, 0.656, 8.44], [0.343, 1.864, 14.869], [1.668, 5.991, 7.71], [7.684, 3.778, 10.852], [1.436, 3.488, 6.411], [3.25, 2.859, 14.208], [4.777, 3.238, 13.908], [7.749, 8.847, 8.97], [10.108, 7.628, 15.964], [5.438, 1.097, 10.435], [1.015, 7.37, 11.741], [9.06, 3.06, 6.756], [9.16, 4.525, 7.401], [2.323, 1.757, 8.627], [1.273, 3.335, 10.788], [6.075, 6.03, 13.704], [1.933, 6.434, 10.806], [2.502, 4.258, 5.398], [5.231, 5.897, 5.62], [8.663, 7.733, 9.763], [4.959, 4.872, 13.913], [0.892, 1.212, 9.149], [1.892, 6.64, 9.19], [5.007, 6.975, 11.225], [1.143, 7.07, 15.735], [6.396, 6.218, 6.764], [3.134, 9.363, 15.994], [6.425, 4.864, 7.701], [9.197, 1.808, 7.79], [9.524, 3.88, 14.058], [5.918, 7.503, 7.619], [6.14, 3.351, 7.124], [2.119, 2.193, 7.075], [5.834, 2.175, 8.194], [2.565, 2.875, 9.808], [3.899, 4.96, 6.047], [5.478, 7.243, 12.789], [10.445, 3.09, 5.816], [4.702, 3.563, 6.375], [3.319, 0.13, 15.011], [5.092, 2.64, 12.4], [1.535, 4.91, 11.166], [1.258, 2.644, 12.26], [3.427, 6.798, 11.25], [4.816, 1.04, 11.967], [5.955, 0.325, 12.865], [8.86, 0.926, 10.202], [7.493, 2.953, 6.241], [7.359, 5.392, 12.875], [7.981, 6.616, 10.731], [9.615, 8.62, 10.716], [2.441, 9.786, 17.455], [9.209, 6.753, 8.608], [0.376, 6.528, 6.789], [5.028, 0.92, 8.858], [0.379, 9.73, 12.963], [9.854, 1.72, 9.272], [5.696, 10.062, 8.358], [9.309, 6.097, 7.159], [1.32, 4.409, 7.77], [1.071, 10.31, 18.139], [7.35, 10.14, 22.785], [1.367, 3.684, 16.615], [2.096, 2.405, 24.55], [5.6, 3.776, 23.075], [5.817, 2.58, 14.97], [7.445, 9.294, 15.649], [3.852, 6.36, 24.178], [2.122, 8.365, 20.847], [2.1, 3.775, 23.077], [5.521, 10.21, 18.826], [9.099, 9.026, 23.078], [0.47, 6.128, 19.157], [5.603, 5.214, 24.601], [7.525, 2.422, 20.503], [0.226, 7.663, 20.433], [7.348, 7.614, 22.593], [0.352, 6.361, 24.178], [0.347, 7.613, 22.593], [9.1, 7.656, 24.551], [7.687, 6.498, 18.587], [10.208, 2.599, 17.116], [5.602, 10.465, 24.6], [1.941, 4.9, 18.263], [3.661, 3.519, 18.803], [3.381, 5.947, 19.432], [9.233, 1.016, 20.978], [2.097, 7.655, 24.553], [0.326, 3.665, 18.889], [2.099, 9.025, 23.079], [7.352, 6.361, 24.177], [3.845, 7.613, 22.594], [7.394, 9.041, 18.708], [0.35, 1.112, 24.175], [0.35, 10.139, 22.787], [0.216, 2.313, 20.444], [0.168, 9.192, 18.977], [8.981, 1.875, 18.712], [5.626, 5.159, 17.335], [0.346, 2.363, 22.591], [9.016, 6.406, 20.718], [0.876, 5.995, 14.535], [9.046, 5.059, 19.117], [7.334, 7.564, 20.358], [9.1, 10.464, 24.601], [3.843, 2.363, 22.592], [5.217, 4.861, 19.204], [0.352, 4.89, 22.788], [2.101, 10.464, 24.602], [2.003, 3.235, 20.984], [5.597, 2.406, 24.546], [4.047, 0.54, 19.832], [4.023, 7.639, 20.384], [2.103, 5.213, 24.602], [3.85, 1.112, 24.176], [9.097, 2.406, 24.547], [3.85, 4.889, 22.787], [5.598, 7.656, 24.549], [9.1, 3.777, 23.075], [8.98, 4.303, 17.135], [7.351, 1.112, 24.174], [3.849, 10.139, 22.788], [8.552, 2.103, 15.854], [5.702, 6.289, 20.56], [5.599, 9.027, 23.076], [3.715, 2.329, 20.436], [7.346, 2.365, 22.59], [5.495, 3.282, 20.86], [8.829, 10.362, 19.342], [9.101, 5.215, 24.601], [9.016, 8.899, 20.876], [7.351, 4.892, 22.785], [5.657, 8.86, 20.967], [5.765, 0.167, 15.152], [1.894, 0.792, 13.372], [1.265, 1.048, 19.201], [9.069, 6.031, 14.466], [5.898, 0.988, 17.32], [5.678, 5.547, 10.837], [6.389, 7.521, 16.967], [2.062, 8.35, 15.292], [3.363, 0.458, 11.933], [6.838, 3.158, 16.88], [6.916, 0.665, 19.934], [9.421, 9.542, 15.0], [1.944, 6.34, 16.922], [4.829, 8.266, 18.642], [9.149, 3.692, 20.885], [4.673, 8.854, 16.143], [1.394, 3.899, 14.308], [7.158, 3.852, 19.101], [10.432, 0.321, 17.073], [7.55, 1.76, 11.564]]}, "structure_after_r2SCAN": {"cell_angstrom": [10.5, 10.5, 30.0], "elements": "Si O O Si Si O O O O Si O O O Si O Si O Si O O O O Si O Si Si Si Si O O Si O O O Si Si Si Si O O O O Si O O O Si O O O O O O O O Si O O O O O O O O O Si O Si O Si O Si O O O Hf O O Hf O Hf Hf Hf O O Hf Hf O Hf O O O Hf O Hf O O O O O Hf Hf O O Hf O Hf O O O O O O Hf Hf O O Hf O O O O O Hf O Hf O O O Hf O Hf O O O Hf Hf O O Hf O O O O Sm Sm O Sm O O Sm O O Sm O Sm O O O O Sm O O Sm", "tags": "01111010111010101101110001110011001101001000010100111111110111100010000121221121212121122221121111212221221111211112212212112222221221121211212111111111111111111111", "positions_angstrom": [[6.169, 8.598, 8.779], [9.16, 7.774, 13.271], [10.307, 3.189, 9.975], [10.228, 8.327, 12.164], [9.245, 2.292, 14.383], [3.147, 6.063, 7.02], [6.63, 6.355, 15.006], [7.966, 6.501, 6.276], [5.404, 8.18, 10.16], [7.109, 5.258, 11.109], [8.642, 1.154, 13.453], [3.481, 0.656, 8.44], [0.275, 1.933, 14.883], [1.668, 5.991, 7.71], [7.595, 3.831, 10.687], [1.436, 3.488, 6.411], [3.183, 2.781, 14.185], [4.658, 3.257, 13.809], [7.749, 8.847, 8.97], [9.92, 7.596, 16.051], [5.428, 1.106, 10.413], [0.894, 7.275, 11.754], [9.06, 3.06, 6.756], [9.16, 4.525, 7.401], [2.323, 1.757, 8.627], [1.253, 3.344, 10.733], [5.902, 6.0, 13.617], [1.881, 6.439, 10.803], [2.502, 4.258, 5.398], [5.231, 5.897, 5.62], [8.627, 7.714, 9.749], [4.713, 4.901, 13.784], [0.892, 1.212, 9.149], [1.892, 6.64, 9.19], [4.919, 7.027, 11.182], [0.965, 7.136, 15.756], [6.396, 6.218, 6.764], [2.921, 9.416, 16.002], [6.425, 4.864, 7.701], [9.197, 1.808, 7.79], [9.395, 3.826, 13.89], [5.918, 7.503, 7.619], [6.14, 3.351, 7.124], [2.119, 2.193, 7.075], [5.834, 2.175, 8.194], [2.56, 2.894, 9.786], [3.899, 4.96, 6.047], [5.396, 7.274, 12.743], [10.445, 3.09, 5.816], [4.702, 3.563, 6.375], [3.156, 0.196, 15.06], [4.954, 2.675, 12.3], [1.554, 4.896, 11.174], [1.183, 2.623, 12.18], [3.338, 6.907, 11.265], [4.743, 1.062, 11.902], [5.872, 0.372, 12.82], [8.897, 0.908, 10.221], [7.493, 2.953, 6.241], [7.163, 5.319, 12.796], [7.876, 6.628, 10.696], [9.571, 8.587, 10.704], [2.286, 9.841, 17.481], [9.209, 6.753, 8.608], [0.376, 6.528, 6.789], [5.028, 0.92, 8.858], [0.251, 9.649, 12.928], [9.854, 1.72, 9.272], [5.696, 10.062, 8.358], [9.309, 6.097, 7.159], [1.32, 4.409, 7.77], [0.916, 10.392, 18.134], [7.167, 10.215, 22.736], [1.237, 3.802, 16.579], [1.913, 2.479, 24.501], [5.417, 3.851, 23.026], [5.761, 2.66, 14.835], [7.263, 9.252, 15.609], [3.669, 6.434, 24.129], [1.935, 8.45, 20.813], [1.917, 3.849, 23.028], [5.341, 10.28, 18.846], [8.916, 9.101, 23.028], [0.307, 6.217, 19.108], [5.42, 5.289, 24.552], [7.357, 2.513, 20.461], [0.05, 7.749, 20.382], [7.166, 7.689, 22.544], [0.169, 6.436, 24.129], [0.164, 7.688, 22.544], [8.917, 7.73, 24.502], [7.494, 6.552, 18.591], [10.101, 2.684, 17.071], [5.419, 10.539, 24.551], [1.791, 4.987, 18.223], [3.504, 3.593, 18.761], [3.213, 6.019, 19.42], [9.065, 1.108, 20.93], [1.914, 7.729, 24.504], [0.168, 3.75, 18.84], [1.916, 9.1, 23.03], [7.169, 6.436, 24.128], [3.662, 7.688, 22.545], [7.214, 9.11, 18.708], [0.167, 1.186, 24.126], [0.167, 10.213, 22.738], [0.045, 2.407, 20.398], [-0.004, 9.285, 18.956], [8.817, 1.968, 18.664], [5.415, 5.22, 17.322], [0.163, 2.437, 22.542], [8.854, 6.484, 20.684], [0.768, 6.088, 14.535], [8.89, 5.158, 19.076], [7.163, 7.643, 20.325], [8.917, 10.539, 24.552], [3.66, 2.437, 22.543], [5.052, 4.939, 19.194], [0.169, 4.965, 22.739], [1.918, 10.538, 24.552], [1.821, 3.35, 20.938], [5.414, 2.48, 24.497], [3.87, 0.633, 19.823], [3.832, 7.716, 20.339], [1.92, 5.288, 24.553], [3.667, 1.186, 24.127], [8.914, 2.48, 24.498], [3.667, 4.964, 22.738], [5.415, 7.73, 24.5], [8.917, 3.851, 23.026], [8.853, 4.423, 17.052], [7.168, 1.187, 24.125], [3.666, 10.213, 22.738], [8.464, 2.167, 15.821], [5.518, 6.386, 20.532], [5.416, 9.101, 23.028], [3.527, 2.421, 20.391], [7.162, 2.44, 22.541], [5.315, 3.365, 20.816], [8.64, 10.449, 19.309], [8.918, 5.289, 24.552], [8.84, 8.983, 20.837], [7.168, 4.966, 22.736], [5.48, 8.954, 20.917], [5.592, 0.181, 15.092], [1.777, 0.73, 13.312], [1.117, 1.137, 19.185], [8.889, 5.955, 14.538], [5.728, 1.014, 17.311], [5.545, 5.589, 10.755], [6.165, 7.55, 16.907], [1.758, 8.503, 15.296], [3.314, 0.435, 11.84], [6.675, 3.213, 16.843], [6.757, 0.757, 19.905], [9.306, 9.578, 14.96], [1.853, 6.464, 16.918], [4.597, 8.379, 18.618], [8.986, 3.779, 20.839], [4.414, 8.806, 16.064], [1.356, 3.98, 14.156], [7.008, 3.956, 19.084], [10.304, 0.412, 17.055], [7.53, 1.814, 11.566]]}, "notes_on_the_results": {"known_limit": "Where our DFT code holds a lanthanide's 4f shell in the core, it uses pslibrary's PAW files with an added f projector. That projector was set by agreement with VASP, so a repeat in VASP isn't wholly independent. "}, "run_times": ["melt and quench of 2 cells with the learned potential PET-MAD, 64 runs (164 atoms): 2,172 to 5,386 s each on 4 vCPUs (AMD EPYC, Intel Xeon).", "r²SCAN relaxation in our DFT code, 128 runs (164 atoms): 154 to 1,190 s each on 16 vCPUs (AMD EPYC, Intel Xeon).", "HSE06 single point in our DFT code, 4 runs (164 atoms): 457 to 624 s each on 16 vCPUs (AMD EPYC)."]}